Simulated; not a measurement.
{"formula": "K2WBr4F2", "space_group": "C2/m", "property": "magnetic ground state among collinear orders", "method": {"name": "r²SCAN+U+rVV10 (U = 3 eV on W)", "program": "dft", "known_error": "On oxides and halides with a U in our tests, it told rightly whether a magnet has a net moment or is an antiferromagnet in 158 of 184, missed measured ordered moments by 0.3 μB on average, and gave an order to 10 of 11 that really have none. Its competing phases and elements may have used any of our builds. Put on one zero, their energies agreed within 0.13 meV per atom in nine of ten, but about one magnetic run in fifty ended in another state."}, "notes": ["The moments are spins alone, and a site's is that within a sphere whose radius is about 0.4 of its atom's shortest bond. That holds only a third to three quarters of a 4d or 5d ion's spin.", "The values with spin–orbit coupling rest on a further run, with no atom moved and the spins started along c. All the others leave it out.", "The magnetic orders were compared without spin–orbit coupling, which is strong on W, and can change which is lowest."], "caution": "Some of these results are doubtful; see the notes after them.", "structure": {"cell": {"a": 11.559, "b": 7.354, "c": 7.235, "beta": 129.29}, "sites": [["K", "4i", 0.2534, 0, 0.6965], ["W", "2a", 0, 0, 0], ["Br", "8j", 0.0362, 0.2465, 0.7894], ["F", "4i", 0.2107, 0, 0.2761]], "relaxed_in": "r²SCAN+U+rVV10 (U = 3 eV on W)", "starting_structure": "a calculated one from the Alexandria database"}, "values": {"magnetic_order": "antiferromagnetic", "kind_of_order_is_decided_in_this_method": true, "net_moment_μB_per_formula_unit": 0.0, "site_moments_μB": {"W": [0.86, -0.86], "F": [0.03, -0.03]}, "with_spin_orbit": {"sizes_of_spin_moments_μB": {"W": 0.84}}, "without_it_on_the_same_k_points": {"sizes_of_spin_moments_μB": {"W": 0.86}}, "list_of_orders": [{"order": "the ground state's order (spins opposed in half of the W–W pairs at 6.81 Å, half at 6.85 Å and all at 7.24 Å)", "energy_meV_per_magnetic_atom": -3.4}, {"order": "spins opposed in half of the W–W pairs at 6.81 Å, half at 6.85 Å and none at 7.24 Å", "energy_meV_per_magnetic_atom": -2.5}, {"order": "spins opposed in all of the W–W pairs at 6.81 Å, none at 6.85 Å and all at 7.24 Å", "energy_meV_per_magnetic_atom": -1.0}, {"order": "spins opposed in none of the W–W pairs at 6.81 Å, all at 6.85 Å and all at 7.24 Å", "energy_meV_per_magnetic_atom": -0.9}, {"order": "parallel spins", "energy_meV_per_magnetic_atom": 0}]}, "ground_state": {"method": "r²SCAN+U+rVV10", "program": "dft", "energy_above_hull_meV_per_atom": 11}, "notes_on_the_results": {"notes": ["By their coarse meshes of k-points, the list's energies can be several meV off.", "The crystal's relaxation moved far from the starting structure.", "The lowest calculated mixture of competing phases rests on the fitted energy of W, with which that metal's compounds are usually off by 0.1 eV for each of its atoms, and seldom by over 0.3. Alloys and other metal-rich compounds of W are left out in r²SCAN+U+rVV10, and one of them might lower the mixture.", "Spins are opposed in half of the W–W pairs at 6.81 Å and in half at 6.85 Å. The spins form alternating (1 1 −1) layers, 5.2 Å apart. With its spins parallel, the net moment is 2.00 μB per formula unit, which counts the spin outside the spheres too.", "This is the lowest state found from 11 collinear starts. The list's distances and energies, per W, are from rougher runs with fewer k-points, on the structure relaxed from parallel spins. With the full k-points, and relaxed only where that promised a gain, this state lies 3.4 meV per W below parallel spins. Relaxing this order promised next to no gain, so its structure is the one to which the parallel start relaxed. The list leaves out further states, from +0.1 up.", "The electrons with a U may settle in several states, and this is the lowest that a search found in this cell.", "The gap in r²SCAN+U+rVV10 may be too narrow, but a U on Mo or W can also open a gap in a crystal that is really a metal."]}}